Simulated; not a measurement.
{"formula": "Na2S·5H2O", "space_group": "Cmcm", "property": "Seebeck coefficient against doping and temperature", "of": {"carriers": "electrons"}, "method": {"name": "Boltzmann equation at a constant relaxation time, on HSE06's bands with spin–orbit coupling, as our own script fitted them to its levels and r²SCAN's", "program": "The DFT code and BoltzTraP2 26.3.1", "known_error": "In our only tests with gaps over 1 eV in r²SCAN, on three oxides and TiCoSb, whose gaps reach 2.2 eV, it fell short of all 14 measured coefficients, typically by a third. Our checks add no k-points between the lines that a note describes, so a value can occasionally be off by several times what they show, above all where many bands cross near an edge, as in a supercell."}, "notes": ["Each mass is that of one parabolic band with as many electrons and the same conductivity or Seebeck coefficient.", "The values without an axis are for grains of all orientations side by side.", "While one sign of carrier conducts, the coefficient depends on how the relaxation time changes with energy, and not on its length. The second set of values has scattering in proportion to the density of states, which in doped crystals missed measurements by more, nearly always falling short, and sometimes had the wrong sign.", "The highest power factor is sought among the dopings of 10¹⁷ to 10²¹ per cm³ that give the coefficient the carriers' own sign, and leave the Fermi level within 0.5 eV of the gap.", "Doping only moves the Fermi level in the static crystal's bands, which is crude at 10²¹ per cm³. Phonon drag and polarons are left out, and whether the crystal can be so doped or so heated isn't calculated.", "The remaining notes are on the crystal's structure and ground state.", "The gap in r²SCAN+rVV10 is typically 20 to 30% too narrow, by our tests."], "values": {"net_doping_per_cm3": [1e+18, 1e+19, 1e+20, 1e+21], "seebeck_coefficient_microvolt_per_K": {"300 K": [-384, -195, -59, null], "600 K": [-474, -279, -110, null], "900 K": [-527, -331, -150, null]}, "seebeck_coefficient_with_scattering_by_density_of_states_microvolt_per_K": {"300 K": [-340, -155, -37, null], "600 K": [-427, -234, -75, null], "900 K": [-478, -282, -108, null]}, "seebeck_coefficient_by_axis_microvolt_per_K": {"a": {"300 K": [-384, -195, -60, null], "600 K": [-474, -280, -111, null], "900 K": [-528, -332, -152, null]}, "b": {"300 K": [-384, -195, -59, null], "600 K": [-473, -278, -110, null], "900 K": [-526, -330, -149, null]}, "c": {"300 K": [-384, null, -59, null], "600 K": [-474, -279, -110, null], "900 K": [-527, -331, -150, null]}}, "conductivity_over_relaxation_time_1e18_per_ohm_m_s": {"300 K": [0.065, 0.65, 6.2, null], "600 K": [0.064, 0.63, 6.1, null], "900 K": [0.062, 0.62, 6.0, null]}, "conductivity_over_relaxation_time_by_axis_1e18_per_ohm_m_s": {"a": {"300 K": [0.072, 0.72, 6.9, null], "600 K": [0.07, 0.7, 6.8, null], "900 K": [0.069, 0.68, 6.6, null]}, "b": {"300 K": [0.058, 0.57, 5.4, null], "600 K": [0.056, 0.56, 5.3, null], "900 K": [0.054, 0.54, 5.2, null]}, "c": {"300 K": [0.066, null, 6.3, null], "600 K": [0.064, 0.64, 6.2, null], "900 K": [0.063, 0.62, 6.0, null]}}, "fermi_level_above_the_conduction_band_bottom_eV": {"300 K": [-0.05, 0.02, 0.18, null], "600 K": [-0.15, -0.03, 0.16, null], "900 K": [-0.28, -0.1, 0.14, null]}, "conductivity_mass_in_electron_masses": {"300 K": [0.43, 0.43, 0.46, null], "600 K": [0.44, 0.45, 0.46, null], "900 K": [0.46, 0.46, 0.47, null]}, "seebeck_mass_in_electron_masses": {"300 K": [0.43, 0.43, 0.43, null], "600 K": [0.43, 0.43, 0.44, null], "900 K": [0.43, 0.43, 0.44, null]}, "highest_power_factor_over_relaxation_time_1e10_W_per_m_K2_s": {"300 K": 2.7, "600 K": 7.5, "900 K": 14}, "doping_at_that_power_factor_per_cm3": {"300 K": 3e+19, "600 K": 7e+19, "900 K": 1e+20}, "seebeck_coefficient_at_that_power_factor_microvolt_per_K": {"300 K": -130, "600 K": -132, "900 K": -135}, "gap_of_these_bands_eV": 4.74}, "structure": {"cell": {"a": 6.375, "b": 12.357, "c": 8.562}, "sites": [["Na", "4a", 0, 0, 0], ["Na", "4c", 0, 0.4546, 0.25], ["O", "4c", 0, 0.0919, 0.25], ["O", "16h", 0.2404, 0.3774, 0.074], ["H", "8g", 0.1237, 0.1386, 0.25], ["H", "16h", 0.1725, 0.3512, 0.5218], ["H", "16h", 0.1863, 0.1848, 0.6206], ["S", "4c", 0, 0.6867, 0.25]], "relaxed_in": "r²SCAN+rVV10", "starting_structure": "a measured one from the Crystallography Open Database"}, "ground_state": {"method": "r²SCAN+rVV10", "program": "dft", "energy_above_hull_meV_per_atom": 0, "magnetic_order": "none"}, "notes_on_the_results": {"notes": ["The bands are r²SCAN's, corrected by a fit to HSE06's own levels at 38 k-points. Near the edges the fit misses a point that is left out of it by about 1 meV, on average.", "The bands have a gap of 4.74 eV, against a gap of 4.02 eV in r²SCAN with spin–orbit coupling.", "Within 0.3 eV of their bottom, the conduction bands have minima at Γ (one valley).", "The sums count the calculated bands' states within 1.2 eV of the band edges, with BoltzTraP2's limit on the Fermi function's argument (fd._FD_XMAX) set to 60. For the second set, our script finds the mean squared velocity at each energy in bins of 0.005 meV, on up to eight randomly shifted k-meshes.", "BoltzTraP2 interpolated the bands from 276 k-points that symmetry leaves distinct, and misses further points near the edges by about 1 meV. The crystal's lattice planes lie up to 8.6 Å apart, so each k-point near a band edge was put on a line of 16 across the zone, at right angles to those planes. As a check, the sums were repeated with lines of half as many, and with a Fourier series that is smoother from one line to the next, each time with other random shifts. That changes the given tables of Seebeck coefficients and conductivities by 5% or less, with a coefficient's size taken as at least 86 μV/K and at most 500. Any that it changes by over 5%, or doesn't give, is null, as is an axis's coefficient wherever its conductivity is. So is any mass or power factor that rests on one, or itself changes by over 10%, or whose best doping isn't settled.", "A Seebeck coefficient is also null where the Fermi level would lie over 0.5 eV beyond the gap, which wasn't calculated."]}, "run_times": {"this_property": ["r²SCAN single point (36 atoms, 36 k-points): 9 s on 4 vCPUs (AMD EPYC).", "r²SCAN single point (36 atoms, 144 k-points): 8 s on 16 vCPUs (AMD EPYC).", "r²SCAN single point with band energies (36 atoms, 36 k-points, bands at 48 k-points): 8 s on 16 vCPUs (AMD EPYC).", "r²SCAN single point with band energies (36 atoms, 36 k-points, bands at 8 k-points): 10 s on 4 vCPUs (AMD EPYC).", "r²SCAN+SOC single point with band energies, 5 runs (36 atoms, 36 k-points): from 9 s (bands at 8 k-points) to 75 s (bands at 34 k-points) on 16 vCPUs (Intel Xeon), summing to 2.5 min.", "Gaussian-process model of a hybrid's correction to the bands, 3 runs: 1 s each on 4 vCPUs (AMD EPYC), summing to 3 s.", "HSE06+SOC single point with band energies, 3 runs (36 atoms, 18 k-points, light settings): from 74 s (bands at 9 k-points) to 83 s (bands at 12 k-points) on 32 vCPUs (Intel Xeon), summing to 3.9 min.", "r²SCAN+SOC single point with band energies, 2 runs (36 atoms, 36 k-points): 91 s (bands at 92 k-points) and 2.1 min (bands at 93 k-points) on 16 vCPUs (Intel Xeon).", "BoltzTraP2, band interpolation and Boltzmann transport, 3 runs (36 atoms, 8 bands): from 17 s to 23 s (both of those: 276 irreducible k-points) on 4 vCPUs (AMD EPYC), summing to 63 s.", "BoltzTraP2, band interpolation and search for valleys (36 atoms, 8 bands, 97 irreducible k-points): 3 s on 4 vCPUs (AMD EPYC).", "Together these used 3.9 vCPU-hours."]}}